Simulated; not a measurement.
{"formula": "Ti8Rh7Al15", "space_group": "Imm2", "property": "relaxed structure and formation energy", "method": {"name": "r²SCAN", "program": "dft", "known_error": "On alloys and other crystals with few anions or none in our tests, it missed measured formation enthalpies by 0.05 eV per atom and volumes by 1.5% on average. Its competing phases and elements may have used any of our builds. Put on one zero, their energies agreed within 0.13 meV per atom in nine of ten, but about one magnetic run in fifty ended in another state."}, "notes": ["A learned potential took the relaxation's first steps, and DFT finished it. No distortion of lower symmetry was looked for, except any that an order of spins or orbitals brings, so the crystal may be unstable against one.", "The hull is built from a list of measured and predicted phases of these elements, in the same method. Most of those were relaxed by a learned potential and then loosely by DFT, which in a few left the potential's cell as it was.", "In our tests the cohesive energies of 22 transition metals missed by 0.4 eV per atom on average, and a compound carries its elements' errors in proportion.", "The states at the Fermi level are averaged over about 0.1 eV.", "A label such as Ti1 counts that element's sites, in the structure's order.", "The formation energy is relative to ω-Ti (lower in r²SCAN than its usual form), fcc Rh and fcc Al.", "Our list of phases has no other structure of this formula, so none was compared.", "The relaxed crystal is itself among the listed phases, one from the Materials Project."], "structure": {"cell": {"a": 8.579, "b": 8.611, "c": 12.15}, "sites": [["Ti", "2a", 0, 0, 0], ["Ti", "2a", 0, 0, 0.4258], ["Ti", "4c", 0.2435, 0, 0.5972], ["Ti", "8e", 0.214, 0.2126, 0.2219], ["Rh", "2a", 0, 0, 0.7166], ["Rh", "2b", 0, 0.5, 0.2151], ["Rh", "2b", 0, 0.5, 0.7173], ["Rh", "8e", 0.2501, 0.2483, 0.4679], ["Al", "2a", 0, 0, 0.2135], ["Al", "4c", 0.2438, 0, 0.8395], ["Al", "4c", 0.3067, 0, 0.0636], ["Al", "4c", 0.311, 0, 0.3721], ["Al", "4d", 0, 0.2423, 0.8395], ["Al", "4d", 0, 0.2439, 0.596], ["Al", "4d", 0, 0.3028, 0.0649], ["Al", "4d", 0, 0.3116, 0.3727]], "relaxed_in": "r²SCAN", "before_relaxation": {"source": "a calculated one from the Materials Project", "space_group": "Imm2", "cell": {"a": 8.579, "b": 8.611, "c": 12.146}, "sites": [["Ti", "2a", 0, 0, 0], ["Ti", "2a", 0, 0, 0.4256], ["Ti", "4c", 0.2434, 0, 0.5971], ["Ti", "8e", 0.2139, 0.2125, 0.2217], ["Rh", "2a", 0, 0, 0.7168], ["Rh", "2b", 0, 0.5, 0.215], ["Rh", "2b", 0, 0.5, 0.717], ["Rh", "8e", 0.25, 0.2483, 0.4676], ["Al", "2a", 0, 0, 0.2134], ["Al", "4c", 0.2438, 0, 0.8395], ["Al", "4c", 0.3067, 0, 0.0633], ["Al", "4c", 0.3111, 0, 0.3719], ["Al", "4d", 0, 0.2423, 0.8393], ["Al", "4d", 0, 0.2439, 0.5958], ["Al", "4d", 0, 0.3028, 0.0646], ["Al", "4d", 0, 0.3117, 0.3726]]}}, "values": {"formation_energy_eV_per_atom": -0.831, "energy_above_hull_meV_per_atom": 0, "cohesive_energy_eV_per_atom": 5.15, "band_gap_eV": 0.0, "states_at_fermi_level_per_eV_per_atom": 0.54, "unenhanced_sommerfeld_coefficient_mJ_per_K2_per_mol_of_atoms": 1.26, "density_g_per_cm3": 5.58, "volume_Å3_per_atom": 14.96, "magnetic_order": "none", "dimensions_of_bonding": 3, "is_polar": true, "nearest_neighbours_Å": {"Rh–Al": 2.48, "Ti–Rh": 2.54, "Ti–Al": 2.58}, "neighbours": {"Ti1": "9 Al at 2.59 to 2.86 Å and 4 Rh at 3.07 Å", "Ti2": "7 Al at 2.58 to 2.95 Å, 2 Ti at 2.95 Å and 4 Rh at 3.07 Å", "Ti3": "4 Rh (1 at 2.54, 1 at 2.63 and 2 at 2.65 Å), 6 Al at 2.80 to 2.96 Å and 3 Ti (2 at 2.92 and 1 at 2.95 Å)", "Ti4": "8 Al at 2.59 to 2.92 Å, 1 Ti at 2.92 Å and 4 Rh at 3.02 to 3.12 Å", "Rh1": "2 Ti at 2.54 Å and 6 Al (2 at 2.56 and 4 at 2.57 Å)", "Rh2": "6 Al (2 at 2.49, 2 at 2.51 and 2 at 2.67 Å) and 6 Ti (2 at 2.63 and 4 at 3.08 Å)", "Rh3": "8 Al at 2.48 to 2.67 Å and 4 Ti at 3.06 Å", "Rh4": "7 Al at 2.49 to 2.67 Å and 5 Ti (1 at 2.65 and 4 at 3.02 to 3.12 Å)", "Al1": "6 Ti (1 at 2.58 and 5 at 2.59 Å) [octahedron]", "Al2": "4 Rh (1 at 2.57 and 3 at 2.67 Å), 5 Al (2 at 2.76, 1 at 2.78 and 2 at 2.95 Å) and 4 Ti (1 at 2.86, 2 at 2.88 and 1 at 2.94 Å)", "Al3": "3 Rh (1 at 2.50 and 2 at 2.51 Å), 3 Ti (1 at 2.74 and 2 at 2.77 Å) and 3 Al (1 at 2.78 and 2 at 2.79 Å)", "Al4": "3 Rh (1 at 2.48 and 2 at 2.49 Å), 4 Ti (2 at 2.72, 1 at 2.75 and 1 at 2.80 Å) and 2 Al at 2.78 Å", "Al5": "4 Rh (1 at 2.57, 2 at 2.65 and 1 at 2.67 Å), 6 Al at 2.78 to 2.96 Å and 3 Ti (1 at 2.86 and 2 at 2.87 Å)", "Al6": "4 Rh (1 at 2.56 and 3 at 2.65 Å), 4 Al (1 at 2.77, 2 at 2.79 and 1 at 2.96 Å) and 5 Ti (2 at 2.92, 1 at 2.95 and 2 at 2.96 Å)", "Al7": "3 Rh at 2.49 Å, 5 Ti (1 at 2.72, 2 at 2.76 and 2 at 2.81 Å) and 1 Al at 2.79 Å", "Al8": "3 Rh (2 at 2.50 and 1 at 2.51 Å), 3 Ti (2 at 2.73 and 1 at 2.76 Å) and 7 Al (3 at 2.76 to 2.77 and 4 at 3.25 to 3.31 Å)"}, "lowest_mixture_of_other_formulas": [{"formula": "TiAl2", "space_group": "I4_1/amd", "share_of_atoms": 0.384, "formation_energy_eV_per_atom": -0.471, "structure_is_from": "the Materials Project"}, {"formula": "Ti13Rh8Al9", "space_group": "R3m", "share_of_atoms": 0.32, "formation_energy_eV_per_atom": -0.801, "structure_is_by_analogy": true}, {"formula": "RhAl", "space_group": "Pm-3m", "share_of_atoms": 0.296, "formation_energy_eV_per_atom": -1.167, "structure_is_from": "the Materials Project"}], "energy_above_that_mixture_meV_per_atom": -48}, "notes_on_the_results": {"notes": ["No lower state came from starting with parallel or opposed spins."]}, "run_times": {"relaxation_and_ground_state": ["The learned potential PET-MAD, first guess at the structure, which DFT may not use (30 atoms): 13 s on 4 vCPUs (Intel Xeon).", "r²SCAN single point, 4 runs (30 atoms): from 33 s (4×4×4 k-mesh, light settings) to 96 s (4×4×4 k-mesh, spin-polarised, light settings) on 4 vCPUs (Intel Xeon), summing to 4.1 min.", "r²SCAN single point (30 atoms, 192 k-points): 3 s on one H100 GPU.", "r²SCAN single point, 8 runs (light settings): from 8 s (30 atoms, 72 k-points) to 96 s (60 atoms, 36 k-points, spin-polarised) on 16 vCPUs, summing to 5.9 min.", "r²SCAN relaxation (30 atoms, 108 k-points, 5 steps): 4 s on one H100 GPU.", "r²SCAN single point with band energies (30 atoms, 5×5×5 k-mesh, bands at 95 k-points): 1.8 min on 4 vCPUs (AMD EPYC 9R45).", "Together these used 2.0 vCPU-hours and 8 s of an H100."]}}